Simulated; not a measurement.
{"formula": "RbKSn2As2", "space_group": "P3m1", "property": "effective masses", "method": {"name": "r²SCAN+rVV10 without spin–orbit coupling or phonons, as the bare bands' conductivity masses, averaged over each edge's carriers at 300 K", "program": "The DFT code and BoltzTraP2 26.3.1", "known_error": "In our tests against HSE06 with spin–orbit coupling, r²SCAN's mean masses were 8% off for the electrons of 12 semiconductors and 13% off for the holes of nine, which were mostly too light."}, "notes": ["A carrier's mass is the harmonic mean over directions.", "The distance to the next band is the least at one k-point, among the states within 0.1 eV of the edge.", "Spin–orbit coupling on its heavy atoms can change the masses markedly.", "Coordinates of k are in the reciprocal axes of the conventional cell."], "caution": "The crystal's structure or ground state is in some doubt; see the notes after the results.", "structure": {"cell": {"a": 4.133, "c": 12.972}, "sites": [["Rb", "1a", 0, 0, 0], ["K", "1b", "1/3", "2/3", 0.5003], ["Sn", "1c", "2/3", "1/3", 0.2255], ["Sn", "1c", "2/3", "1/3", 0.7127], ["As", "1a", 0, 0, 0.3268], ["As", "1b", "1/3", "2/3", 0.8137]], "relaxed_in": "r²SCAN+rVV10", "starting_structure": "a calculated one from the Open Quantum Materials Database"}, "values": {"electron_mass_mₑ": 0.12, "electron_masses_by_direction_mₑ": {"in the ab plane": 0.11, "along c": 0.15}, "electron_density_of_states_mass_mₑ": 0.12, "effective_density_of_conduction_states_at_300_K_per_cm3": 1e+18, "conduction_bottom_at": "Γ", "distance_to_the_next_conduction_band_eV": 0.57, "hole_mass_mₑ": 0.39, "hole_masses_by_direction_mₑ": {"in the ab plane": 1.5, "along c": 0.16}, "hole_density_of_states_mass_mₑ": 1.1, "effective_density_of_valence_states_at_300_K_per_cm3": 3.1e+19, "valence_top_at": "near k = (0.05, 0, 0)", "distance_to_the_next_valence_band_eV": 0.71}, "ground_state": {"method": "r²SCAN+rVV10", "program": "dft", "energy_above_hull_meV_per_atom": 0, "magnetic_order": "none"}, "notes_on_the_results": {"notes": ["The remaining notes are on the crystal's structure and ground state.", "At its size, the gap in r²SCAN+rVV10 is typically 20 to 40% too narrow, by our tests, and can be under half the real one."]}, "run_times": {"this_property": ["r²SCAN+rVV10 single point with band energies, 2 runs (6 atoms, 144 k-points): 11 s (bands at 1 k-point) and 20 s (bands at 50 k-points) on 4 vCPUs (Intel Xeon).", "r²SCAN+rVV10 single point with band energies, 5 runs (6 atoms, 144 k-points): from 7 s to 29 s (both of those: bands at 320 k-points) on 16 vCPUs, summing to 69 s.", "BoltzTraP2, band interpolation and Boltzmann transport (6 atoms, 2 bands, 452 irreducible k-points): 41 s on 4 vCPUs (AMD EPYC).", "Together these used 23 vCPU-minutes."]}}